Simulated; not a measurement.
{"property": "migration barrier of a dopant or an impurity", "host": "CaF2", "host_structure": "fluorite-type", "guest": "Au", "defect": "interstitial Au", "charge": -1, "unpaired_electrons": 0, "choice_of_charge": "A rough first look in r²SCAN tried the charges +3, +1 and −1. This one was taken as the lowest of those over part of the gap. It needn't be the stable one at a given Fermi level.", "definition": "The highest point of the lowest path that was found on which the guest can travel without end in at least one direction, counted from the defect's lowest form (a form is a relaxed local minimum), at a fixed charge and spin. As for diffusion in equilibrium, the path needn't pass through that form, though a guest that starts there has to get out of it first. The guest may take a host atom's site while that atom stays beside it (within 3.3 Å for the lowest form, unless the path has a lower one, and about 4.7 Å on the way, or 0.3 Å more in the larger cell). It leaves out the energy to form the defect, and any trapping at others.", "method": "Plane-wave PAW DFT in our DFT code, on the host's r²SCAN lattice, with the supercell fixed and all atoms free. Forms were relaxed from many starts and joined by climbing-image elastic bands, in r²SCAN at 420 eV, in 81 sites with one mean-value k-point. The search then went on from its low forms and hops in 324 sites with the Γ point. In all it took 70 relaxations and 69 bands in r²SCAN. r²SCAN's barrier is from single points on the deciding structures, at 520 eV with one mean-value k-point. HSE06's adds to each of those the change from r²SCAN to HSE06 in the 81-site cell, where both relaxed the forms and the bands. HSE06 had no search of its own. The barrier has no spin polarisation. Single points at 420 eV, with the searches' k-points, then tested the lowest form and the highest saddle against r²SCAN's triplet and, if that lay under 2.5 eV above, against a start with opposite spins. Warnings about magnetism can come from those. A charged cell has a uniform background, and no correction, which would nearly cancel in a barrier. There is no zero-point, thermal, spin–orbit or added dispersion term.", "known_errors": "Against measured barriers of interstitials, r²SCAN missed 13 in covalent semiconductors, mostly silicon, by 0.11 eV on average (at worst 0.75 too low); 5 of H, Li and He in TiO₂, SnO₂ and In₂O₃ by 0.42 eV on average (at worst 1.15 too low); and 10 loosely measured ones, most in nitrides, by 0.43 eV on average (at worst 1.15 too low). HSE06 did about as well. None was of a halogen or in HfO₂, ZrO₂ or Al₂O₃, and a measured barrier can include trapping or be along a harder direction. The search can miss a lower form or path. A second one, with other random starts and twice the effort, moved 3 of 97 barriers by over 0.1 eV. VASP, on the same structures, came within 0.02 eV of 18 r²SCAN barriers of closed-shell defects in hosts with a gap, on average, and 0.11 at worst.", "doubts": ["Some of these results are doubtful; see the notes after them."], "migration_barrier_eV": {"r2SCAN": 0.12, "HSE06": 0.12}, "r2SCAN_barrier_is_for_travel": "within the (1 1 1) plane", "directions": {"about": "These are r²SCAN's as relaxed, and those by extent count from form A. Directions and planes are in the conventional cell, and stand for their equivalents, which together may span more dimensions than one path does. All but the lowest had a lighter search, and so are upper bounds.", "r2SCAN_barriers_by_extent_of_travel_eV": {"within the (1 1 1) plane": 0.12, "in all three dimensions": 0.2}, "if_it_never_rests_on_a_host_site": {"r2SCAN_barrier_eV": 0.39, "from_a_form_whose_r2SCAN_energy_is_eV": 0.12, "which_is": "Au between the sites, with a displaced F atom 2.9 Å from it. Nearest to the guest are 2 Ca at 2.62 to 2.63 Å, 6 F at 2.71 to 2.92 Å, 2 Ca at 2.88 to 2.98 Å and at least 2 F at 3.14 to 3.17 Å."}}, "path": {"about": "Structures and energies here are r²SCAN's as relaxed, before the final single points, and energies count from form A. A letter stands for all of a form's copies by symmetry, and a hop may be taken either way. Up to five of the lowest forms are listed, with those on the path. Other atoms than those named may lie well off their sites.", "forms": {"A": {"r2SCAN_energy_eV": 0.0, "is": "Au 0.3 Å from a site of F, with a displaced F atom 2.8 Å from it. Nearest to the guest are 4 Ca at 2.58 to 2.70 Å, 4 F at 2.77 to 2.83 Å and 3 F at 3.12 Å."}, "B": {"r2SCAN_energy_eV": 0.12, "is": "Au between the sites, with a displaced F atom 2.9 Å from it. Nearest to the guest are 2 Ca at 2.62 to 2.63 Å, 6 F at 2.71 to 2.92 Å, 2 Ca at 2.88 to 2.98 Å and at least 2 F at 3.14 to 3.17 Å."}, "C": {"r2SCAN_energy_eV": 0.61, "is": "Au between the sites. Nearest to the guest are 8 F at 2.64 to 2.65 Å and 6 Ca at 2.78 Å."}}, "hops": [{"hop": 1, "between": ["A", "A"], "largest_moves": "Au by 2.4 Å, F by 2.1 Å and F by 2.1 Å", "r2SCAN_energies_along_it_eV": [0.0, 0.02, 0.05, 0.1, 0.12, 0.12, 0.1, 0.05, 0.02, 0.0], "is_the_highest": true}], "a_sequence_of_hops_that_repeats": [1], "at_the_highest_saddle": "Nearest to the guest are 2 Ca at 2.62 to 2.63 Å, 8 F at 2.70 to 3.22 Å, 1 Ca at 2.84 Å and at least 1 Ca at 3.05 Å.", "in_HSE06": "Its value is from another path than this one, which comes close in r²SCAN."}, "r2SCAN_as_relaxed_by_sites_in_the_supercell_eV": {"81": 0.05, "324": 0.12}, "structures": {"about": "The cells are the host's r²SCAN ones. The atoms are those within 4.5 Å of the guest, in Å from it, as r²SCAN relaxed them. The saddle needn't lie beside the lowest form.", "space_group": "Fm-3m (225)", "conventional_cell_ang": [[5.439, 0.0, 0.0], [0.0, 5.439, 0.0], [0.0, 0.0, 5.439]], "supercell_ang": [[0.0, 0.0, 16.316], [16.316, 0.0, 0.0], [0.0, 16.316, 0.0]], "lowest_form": ["Au 0.00 0.00 0.00", "Ca -1.49 -1.49 -1.49", "Ca -1.03 1.76 1.76", "Ca 1.76 1.76 -1.03", "Ca 1.76 -1.03 1.76", "F -2.77 -0.04 -0.04", "F -0.03 -0.04 -2.77", "F -0.03 -2.77 -0.04", "F 1.64 1.63 1.64", "F 0.19 3.11 0.18", "F 0.19 0.18 3.11", "F 3.11 0.18 0.18", "F -2.68 -2.68 0.11", "F -2.68 0.11 -2.68", "F 0.12 -2.68 -2.68", "F -2.52 2.83 0.25", "F -2.52 0.25 2.83", "F 0.25 2.83 -2.52", "F 0.25 -2.52 2.83", "F 2.83 0.25 -2.52", "F 2.83 -2.52 0.25", "Ca -3.90 -1.18 1.50", "Ca -3.90 1.50 -1.18", "Ca -1.18 1.50 -3.90", "Ca -1.18 -3.90 1.50", "Ca 1.50 -1.18 -3.90", "Ca 1.50 -3.90 -1.18", "F 0.18 3.10 3.10", "F 3.10 3.10 0.17", "F 3.10 0.17 3.10"], "highest_saddle": ["Au 0.00 0.00 0.00", "Ca -0.41 -2.45 -0.82", "Ca 0.05 0.96 2.45", "F 1.47 -0.58 -2.19", "F -1.67 2.09 0.80", "F 1.04 2.46 0.94", "Ca 2.68 0.74 -0.58", "F -1.34 -0.91 -2.36", "F -2.41 -1.55 -0.14", "F 2.28 0.44 1.79", "Ca -2.91 0.63 -0.63", "F 1.24 2.12 -1.93", "F -1.54 1.99 -2.00", "Ca -0.09 0.67 -3.35", "Ca -0.20 3.42 -0.61", "F 1.19 -3.26 0.67", "F -1.54 -0.59 3.28", "Ca 2.55 -1.86 2.09", "F 1.14 -0.68 3.65", "F -1.52 -3.66 0.76", "Ca -2.92 -2.05 2.00", "F 4.04 -0.75 0.62", "F 1.17 -3.45 -2.10", "F -1.51 2.17 3.56"]}, "notes_on_the_results": {"doubts": ["In r²SCAN a form with the displaced host atom further from the guest, or the host further rearranged, lies up to 0.6 eV below the lowest compact form. It isn't the zero here, so the barrier may be too low by that much, or the defect may break up before it travels.", "The lowest form's or the saddle's largest moves, in the smaller cell and then in HSE06, add up to over 0.8 Å, so HSE06's value is less sure."]}, "warnings_in_any_run_including_those_set_aside": {"cutoff_below_recommended": "The cutoff of 420 eV is below the recommended 500 eV.", "barrier_in_doubt": "The path is highest at an end point, so it has no barrier, to the accuracy of force_tolerance.", "neb_end_point": "The first end point is at least 0.022 eV higher than another geometry on the same side of the energy maximum, so the barrier from this end point is underestimated."}, "run_times": ["a first look at one charge, with several r²SCAN relaxations side by side, in our DFT code (82 atoms): 335 s on 16 vCPUs (AMD EPYC).", "a stretch of the search, which is many r²SCAN relaxations and elastic bands, in our DFT code, 4 runs (82 to 325 atoms): 5,084 to 6,307 s each on 16 vCPUs (AMD EPYC).", "r²SCAN single point, in our DFT code, 2 runs (82 atoms): 27 s each on 16 vCPUs (AMD EPYC).", "r²SCAN single point, at the higher cutoff and on the finer mesh, in our DFT code, 6 runs (325 atoms): 134 to 183 s each on 16 vCPUs (AMD EPYC).", "relaxations in r²SCAN and then in HSE06, in our DFT code, 2 runs (82 atoms): 75 to 82 s each on 16 vCPUs (AMD EPYC).", "elastic bands in r²SCAN and then in HSE06, with their ends' relaxations, in our DFT code, 4 runs (82 atoms): 323 to 618 s each on 16 vCPUs (AMD EPYC).", "HSE06 single point, in our DFT code (82 atoms): 56 s on 16 vCPUs (AMD EPYC).", "r²SCAN single points that test a closed shell against spin-polarised states, in our DFT code, 3 runs (82 to 325 atoms): 54 to 567 s each on 16 vCPUs (AMD EPYC)."]}